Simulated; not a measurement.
{"formula": "Y2MgPdO6", "space_group": "R-3", "property": "orbital make-up of the electronic states", "method": {"name": "r²SCAN, with Löwdin's projections of the states", "program": "our DFT code", "known_error": "In our tests on 61 crystals, our DFT code and VASP agreed within 0.05 eV on a centre and 1 point on a share nine times in ten, but another choice of orbitals often changes a share by 10 to 60% of itself, and typically moves a centre by 0.1 eV, or by 0.3 for an early metal's d and 0.7 for a metal's p."}, "notes": ["Our DFT code projects the states on free atoms' orbitals, made orthogonal by Löwdin's method, and our own script averages over energy, so counts and shares are approximate.", "A shell's centre is the mean energy of the middle 80% of its filled states, over all its element's atoms, and its marks are the means around their 10% and 90% points. Its count includes its share of the bonds, so a formally empty shell has one too.", "What a shell has below the lowest energy that is counted, as in the 2s bands of N, O and F, is left out, so its count can be short.", "Energies are from the valence-band top, and states are counted down to −12 eV. A shell may have gaps between its marks, so its centre is a mean and needn't be a level. Weight in a distant band can pull a mark far out, and the centre too.", "The shares of the highest filled and the lowest empty state are means over any states that are degenerate with them. Those within 0.3 eV can differ, since a flatter band nearby can outweigh that state.", "The rest of the states lies in shells that aren't named, such as most elements' outer s, or in no orbital, as between the atoms. Most metals' empty p shells aren't projected on, so their neighbours' counts and shares take in part of that weight.", "The d shell of Y is wide enough to take in part of the neighbours' states, so its weight in the filled states can be too high.", "The remaining notes are on the crystal's structure and ground state.", "In our tests on compounds of Rh, Ir, Pd, Pt or Au with oxygen or a halogen, the gap in r²SCAN was typically 30 to 50% narrower than HSE06's, which may itself be too wide."], "values": {"filled_shells": {"Y 4d": {"electrons_per_atom": 1.2, "centre_eV": -2.98, "lower_mark_eV": -5.3, "upper_mark_eV": -1.0}, "Pd 4d": {"electrons_per_atom": 7.8, "centre_eV": -3.78, "lower_mark_eV": -5.7, "upper_mark_eV": -0.5}, "O 2p": {"electrons_per_atom": 5.0, "centre_eV": -2.56, "lower_mark_eV": -5.2, "upper_mark_eV": -0.8}}, "shares_within_0.3_eV_of_the_valence_band_top_percent": {"O 2p": 63, "Pd 4d": 32, "Y 4d": 3, "the rest": 2}, "shares_within_0.3_eV_of_the_conduction_band_bottom_percent": {"O 2p": 44, "Pd 4d": 43, "Y 4d": 4, "the rest": 10}, "shares_of_the_highest_filled_state_percent": {"O 2p": 64, "Pd 4d": 33, "Y 4d": 2, "the rest": 2}, "shares_of_the_lowest_empty_state_percent": {"Pd 4d": 43, "O 2p": 42, "Y 4d": 2, "the rest": 12}}, "structure": {"cell": {"a": 5.539, "c": 12.99}, "sites": [["Y", "6c", 0, 0, 0.2634], ["Mg", "3a", 0, 0, 0], ["Pd", "3b", 0, 0, 0.5], ["O", "18f", 0.0141, 0.4066, 0.2539]], "relaxed_in": "r²SCAN", "starting_structure": "a calculated one from the Alexandria database"}, "ground_state": {"method": "r²SCAN", "program": "our DFT code", "energy_above_hull_meV_per_atom": 79, "magnetic_order": "none"}, "notes_on_the_results": {"notes": ["The remaining notes are on the crystal's structure and ground state.", "Another structure of this formula, one from Alexandria in space group P2_1/c, lies 69 meV per atom below the crystal."]}, "run_times": {"this_property": ["Our DFT code, r²SCAN single point with density of states (10 atoms, 6×6×6 k-mesh, 12×12×12 k-mesh for the density of states): 20 s on 16 vCPUs (Intel Xeon)."]}}